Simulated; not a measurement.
{"formula": "Mn4TiS8", "space_group": "R-3m", "property": "orbital make-up of the electronic states", "method": {"name": "r²SCAN, with Löwdin's projections of the states", "program": "our DFT code", "known_error": "In our tests on 61 crystals, our DFT code and VASP agreed within 0.05 eV on a centre and 1 point on a share nine times in ten, but another choice of orbitals often changes a share by 10 to 60% of itself, and typically moves a centre by 0.1 eV, or by 0.3 for an early metal's d and 0.7 for a metal's p."}, "notes": ["Our DFT code projects the states on free atoms' orbitals, made orthogonal by Löwdin's method, and our own script averages over energy, so counts and shares are approximate.", "A shell's centre is the mean energy of the middle 80% of its filled states, over all its element's atoms, and its marks are the means around their 10% and 90% points. Its count includes its share of the bonds, so a formally empty shell has one too.", "Energies are from the Fermi level, and states are counted down to −12 eV, or −17 for Ti 3d and S 3p. A shell may have gaps between its marks, so its centre is a mean and needn't be a level. Weight in a distant band can pull a mark far out, and the centre too.", "Densities of states are of both spins, and are converged to about 5%, except beside narrow peaks and in dips. Those at the Fermi level are averaged over about 0.1 eV, so beside a steep edge they take in its tail.", "The rest of the states lies in shells that aren't named, such as most elements' outer s, or in no orbital, as between the atoms. Most metals' empty p shells aren't projected on, so their neighbours' counts and shares take in part of that weight.", "The remaining notes are on the crystal's structure and ground state.", "Without a U, r²SCAN can turn an insulating sulfide or selenide with moments into a metal, as r²SCAN did GaV₄S₈ in our tests, though most such metals had no gap in HSE06 either.", "r²SCAN can give a metal moments that are too large, or that the real one lacks, and can choose the wrong order."], "caution": "The crystal's structure or ground state is in some doubt; see the notes after the results.", "structure": {"cell": {"a": 6.988, "c": 17.176}, "sites": [["Mn", "3a", 0, 0, 0], ["Mn", "9e", 0.5, 0, 0], ["Ti", "3b", 0, 0, 0.5], ["S", "6c", 0, 0, 0.2582], ["S", "18h", 0.1601, 0.8399, 0.5858]], "relaxed_in": "r²SCAN", "starting_structure": "a calculated one from the Alexandria database"}, "values": {"filled_shells": {"Mn 3d": {"electrons_per_atom": 5.2, "centre_eV": -3.76, "lower_mark_eV": -5.3, "upper_mark_eV": -1.9}, "Ti 3d": {"electrons_per_atom": 2.6, "centre_eV": -3.4, "lower_mark_eV": null, "upper_mark_eV": -0.3}, "S 3p": {"electrons_per_atom": 4.7, "centre_eV": -3.69, "lower_mark_eV": -5.7, "upper_mark_eV": -1.5}}, "states_at_the_fermi_level_per_eV_per_atom": 0.4, "mean_states_per_eV_per_atom_in_ranges_from_the_fermi_level": {"−1.5 to 0 eV": 0.31, "−0.3 to 0 eV": 0.37, "0 to 0.3 eV": 0.37, "0 to 1.5 eV": 0.64}, "shares_at_the_fermi_level_percent": {"S 3p": 46, "Mn 3d": 27, "Ti 3d": 23, "the rest": 4}, "states_at_the_fermi_level_per_eV_per_atom_of_its_element": {"Mn 3d": 0.35, "Ti 3d": 1.18, "S 3p": 0.3}}, "ground_state": {"method": "r²SCAN", "program": "our DFT code", "energy_above_hull_meV_per_atom": 71, "magnetic_order": "ferrimagnetic", "kind_of_order_is_decided_in_this_method": false}, "notes_on_the_results": {"notes": ["Part of Ti 3d lies far down, among the s bands, which pull its lower mark down to −8.3 eV, so that isn't given as a value.", "Within 1.5 eV of the Fermi level the density of states, per eV and atom and averaged over about 0.1 eV, is highest (0.97) at the upper end of that range. Within 1.5 eV of the Fermi level it is lowest (0.083) at −0.60 eV.", "The remaining notes are on the crystal's structure and ground state.", "The magnetic order is undecided, since the lowest states are too close to rank with confidence.", "The Mn and Ti ions lie on a symmetry axis and, by a rough count from the net moment, may have their d level partly filled, and only parallel spins, which gained nothing by it, were started from a Jahn–Teller distortion that alternates from ion to ion. So r²SCAN could have missed a gap that needs such a distortion, or an order of the orbitals or charges."]}, "run_times": {"this_property": ["Our DFT code, r²SCAN single point with density of states (13 atoms, 6×6×6 k-mesh, 12×12×12 k-mesh for the density of states, spin-polarised): 75 s on 16 vCPUs (Intel Xeon)."]}}